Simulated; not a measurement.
{"formula": "ZrNb3Rh6", "space_group": "P2_1/m", "property": "Bader charges", "method": {"name": "r²SCAN, with Bader's analysis of the density", "program": "our DFT code", "known_error": "In our tests on over 100 crystals, our DFT code's and VASP's mean charges of an element differed by 0.01 e in the median, and by about 0.3 e at most, in perchlorates, where our DFT code's match a calculation with all the electrons."}, "notes": ["Sites are numbered by element in the order of the structure's list, and are given only where an element's atoms differ by 0.05 e or more.", "A Bader charge is not an oxidation state: in a salt it's usually smaller, and in an alloy it also counts how the atoms share the space.", "Our own script averages the atoms' charges, and gives any maximum of the density on a bond between two like atoms of a non-metal or metalloid to those atoms.", "Electrons between the atoms, as in an electride, count as an atom's unless the density has a maximum there."], "structure": {"cell": {"a": 8.637, "b": 3.98, "c": 9.062, "beta": 92.06}, "sites": [["Zr", "2e", 0.059, 0.25, 0.3761], ["Nb", "2e", 0.2474, 0.25, 0.021], ["Nb", "2e", 0.4407, 0.25, 0.592], ["Nb", "2e", 0.6538, 0.25, 0.2052], ["Rh", "2e", 0.1493, 0.25, 0.7053], ["Rh", "2e", 0.361, 0.25, 0.2975], ["Rh", "2e", 0.542, 0.25, 0.8994], ["Rh", "2e", 0.7542, 0.25, 0.5063], ["Rh", "2e", 0.843, 0.25, 0.8077], ["Rh", "2e", 0.9399, 0.25, 0.0935]], "relaxed_in": "r²SCAN", "starting_structure": "a calculated one from the Alexandria database"}, "values": {"mean_charges_e": {"Zr": 1.66, "Nb": 1.16, "Rh": -0.86}, "charges_of_unlike_sites_e": {"Nb1": 1.33, "Nb2": 1.01, "Nb3": 1.14, "Rh1": -0.98, "Rh2": -0.87, "Rh3": -0.89, "Rh4": -1.04, "Rh5": -0.6, "Rh6": -0.77}, "mean_basin_volumes_Å3": {"Zr": 12.5, "Nb": 13.2, "Rh": 17.2}}, "ground_state": {"method": "r²SCAN", "program": "our DFT code", "energy_above_hull_meV_per_atom": 35, "magnetic_order": "none"}, "run_times": {"this_property": ["Our DFT code, r²SCAN single point with Bader charges (20 atoms, 300 k-points): 53 s on 16 vCPUs (Intel Xeon)."]}}